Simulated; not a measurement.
{"stack_from_the_bottom_up": "W(110) | 2 atomic planes of Ti(0001) | W(110)", "subject": "The electrical resistance and the adhesion of a thin crystalline layer between two conductors, as at the floor of a via in a chip's wiring.", "series": ["Conductors on both sides of 2 atomic planes of Ti(0001) (what changes is the conductor, and with it the match of the lattices)", "Films of Ti(0001) between two crystals of W(110) (what changes is the film's thickness)"], "method": {"structure": "Plane-wave PAW r²SCAN in our DFT code, at 0 K, with a smooth cutoff centred on 450 eV and no spin–orbit coupling. The slab has 178 atoms and 106 Å², with vacuum beyond it and a dipole correction. Its crystals share one plane lattice, at which each bulk was relaxed along the normal. Each lead's outer planes keep that bulk's spacing, and the upper ones move as one block. The rest was relaxed with 8 k-points in the plane and 0.2 eV of Gaussian smearing, without spin.", "search": "The learned potentials PET-MAD-XS and PET-MAD proposed forms, in 360 relaxations and short anneals. Those varied each crystal's translation and twin, and the number of each lead's atoms at its face (by whole formula units), which come from or go to its bulk. 2 of 2 independent searches ended within 0.01 J/m² of PET-MAD's lowest. r²SCAN relaxed 3 forms, and the lowest that kept both leads' crystals whole is given. The faces, their terminations and orientation, and the repeat were chosen, and not searched. The interfaces were kept sharp, so mixing and reaction weren't tried.", "resistance": "Landauer transmission at zero bias between two semi-infinite perfect crystals, from plane-wave PAW DFT in our DFT code, in r²SCAN, PBEsol and LDA, all on one structure. The junction's potential comes from a slab of 328 atoms, with about 15 Å or more of each crystal, k-points that span 38 Å or more, a Gaussian smearing of 0.1 eV and no search for lower electronic states. Each crystal's potential comes from a bulk run of its own. The plane waves fade out smoothly around 360 eV in r²SCAN, 330 eV in PBEsol and 450 eV in LDA. The conductance per area, G, is averaged over the electrons' energies at 300 K, with the atoms at rest, and is summed over 50 inequivalent k-points in r²SCAN, on a fixed mesh of 12×8. With G₁ and G₂ the perfect crystals' ballistic conductances, the specific resistance is 1/G − (1/G₁ + 1/G₂)/2, a formula that takes the arriving electrons' directions to be randomised. G is both spins' sum, as if they mixed freely in the crystals. 1 fΩ m² is 10⁻¹⁵ Ω m².", "adhesion": "The work of adhesion parts two materials. A bare lead is left with a perfect, pure face, for which any atoms come from or go to its bulk, and a film stays on its other side. The stack has the same layers from both ends, so only its upper side was parted. Each half keeps the stack's plane lattice, and was shaken and relaxed by r²SCAN, with no search for reconstructions. The energies are single points with 18 k-points and 0.15 eV of smearing, extrapolated to none, each with a search for lower electronic states, which tries other magnetic orders in r²SCAN only. PBEsol and RPBE use r²SCAN's structures, scaled evenly to their own mean volume of the two leads."}, "checks_and_errors": {"resistance": "This method missed its lab check. On sharp joins of 27 pairs of elemental metals, the main method differed from the resistances measured in cold, mostly sputtered multilayers by a factor of 1.8 on average, with 16 too high, and several off by over threefold. A magnet counted by a quarter of the sum of its two spins' resistances. Without the 4 pairs that mix most in those samples the mean factor was 1.6. Where two pairs' measurements differ by over 75%, it ordered them rightly 83% of the time. Through a layer of h-BN it was many orders of magnitude under the one measurement, whose transferred sheet may not have been in clean contact. We found no usable measurement for a conducting liner, a residue or a compound's join. As a second code, SIESTA with TBtrans repeated 88 of our smaller junctions in PBEsol, on the same structures and by the same formula. Of those, 53 had a liner or residue, and 81 were drawn at random. It gave no result on 2 more. It hadn't finished 2 more. Our DFT code's whole resistance differed from SIESTA's by a median 1.9%, and by at most 17%.", "adhesion": "Works of adhesion missed our lab check, on 12 similar pairs, nearly all with Cu. Clean cells at 0 K differed from the measurements, most of which were made hot, by 99% of their size on average (10 too high).", "our_tests_of_these_stacks": "In 12 stacks, longer leads with refined k-points moved the resistance by under 4%, but by 9% through graphene. In eight, denser k-points moved the work by under 1%. Relaxing 4 Å more of each lead moved the work by up to 3%, and the resistance by up to 4% in six joins and by 5, 9 and 21% through three crystalline films. In 11 such stacks drawn at random, a search of twice the effort from another seed found a form over 0.01 J/m² lower once, by 0.08 J/m². The match matters more: Mo(001) | TiN(001) | Mo(001) had about three times the resistance and twice the adhesion with Mo[100] along TiN[110], atom for atom, as with their cube axes aligned, at 8:9 cells.", "limits": "The film has no vacancies or grain boundaries, and its atoms are at rest, so it lacks a real film's own resistivity, and its resistance needn't rise with its thickness. A real liner is often amorphous, off its formula or oxidised. A small repeat has no widely spaced misfit dislocations, and fixes the crystals' orientation and strain."}, "layers_in_r²SCAN": {"lower W": {"crystal": "bcc", "surface_cells": 15, "principal_strains_in_the_plane_percent": [0.0, -0.7], "strain_along_the_normal_percent": 0.3}, "Ti": {"crystal": "hcp", "surface_cells": 14, "principal_strains_in_the_plane_percent": [1.3, 0.0], "height_from_its_lowest_atom_to_its_highest_A": 2.44, "mean_and_largest_distance_of_an_atom_from_its_crystal's_site_A": [0.5, 0.73], "least_angle_between_its_closest_rows_and_those_of_the_crystal_below_deg": 0}, "upper W": {"crystal": "bcc", "surface_cells": 15, "principal_strains_in_the_plane_percent": [0.0, -0.7], "strain_along_the_normal_percent": 0.3, "least_angle_between_its_closest_rows_and_those_of_the_crystal_below_deg": 0}, "atoms_added_to_the_lower_and_the_upper_lead's_perfect_face": [0, 0]}, "resistance": {"by_method": {"r²SCAN": {"specific_resistance_fOhm_m2": 2.19, "conductance_per_fOhm_m2": 0.292, "perfect_crystal's_ballistic_conductance_per_fOhm_m2": 0.81, "percent_of_channels_reflected": 63.9, "specific_resistance_by_spin_fOhm_m2": {"up": 4.38, "down": 4.38}, "change_in_the_resistance_on_every_other_k_point_percent": 3.0}, "PBEsol": {"specific_resistance_fOhm_m2": 1.9, "conductance_per_fOhm_m2": 0.3312, "perfect_crystal's_ballistic_conductance_per_fOhm_m2": 0.891, "percent_of_channels_reflected": 62.8, "specific_resistance_by_spin_fOhm_m2": {"up": 3.78, "down": 3.78}, "change_in_the_resistance_on_every_other_k_point_percent": 1.1}, "LDA": {"specific_resistance_fOhm_m2": 1.78, "conductance_per_fOhm_m2": 0.3503, "perfect_crystal's_ballistic_conductance_per_fOhm_m2": 0.931, "percent_of_channels_reflected": 62.4, "specific_resistance_by_spin_fOhm_m2": {"up": 3.56, "down": 3.56}, "change_in_the_resistance_on_every_other_k_point_percent": 0.8}}, "range_across_methods_as_percent_of_their_mean": 20.9, "what_it_adds_to_a_via_of_10_by_10_nm_in_r²SCAN_ohm": 21.9, "spin": "r²SCAN's resistance is with spin, and with moments of up to 0.4 μB at or near the film. Without spin the same structure has 2.17 fΩ m² (1% less). PBEsol and LDA lost those moments, which may be an artefact of r²SCAN, so the value without spin is the one to compare across methods.", "r²SCAN_without_spin": {"specific_resistance_fOhm_m2": 2.17, "conductance_per_fOhm_m2": 0.2941, "perfect_crystal's_ballistic_conductance_per_fOhm_m2": 0.81, "percent_of_channels_reflected": 63.7, "change_in_the_resistance_on_every_other_k_point_percent": 2.8}}, "adhesion": {"Ti | upper W": {"work_of_adhesion_J_m2": {"r²SCAN": 5.16, "PBEsol": 5.42, "RPBE": 4.62}, "work_functions_of_the_parted_faces_in_r²SCAN_eV": {"lower half": 3.92, "upper half": 4.84}}}, "with_copper_for_comparison": {"Cu(111) | 2 atomic planes of Ti(0001) | Cu(111)": {"specific_resistance_fOhm_m2": {"r²SCAN": 3.03, "PBEsol": 2.28, "LAK": 3.81}, "work_of_adhesion_J_m2": {"r²SCAN": 3.3, "PBEsol": 3.6, "RPBE": 2.69}}}, "bonds_and_charges_in_r²SCAN": {"lower W | Ti": {"spacing_of_the_two_first_layers_A": 2.26, "their_ranges_of_heights_A": [0.1, 0.11], "pairs_of_the_two_materials": {"W-Ti": {"shortest_A": 2.66, "within_3.48_A": {"per_nm2": 52.0, "mean_A": 2.97}}}, "atoms_at_the_interface": {"lower W": {"W": {"atoms": 15, "mean_hirshfeld_moment_muB": 0.0}}, "Ti": {"Ti": {"atoms": 14, "mean_hirshfeld_moment_muB": 0.02}}}}, "Ti | upper W": {"spacing_of_the_two_first_layers_A": 2.26, "their_ranges_of_heights_A": [0.11, 0.1], "pairs_of_the_two_materials": {"Ti-W": {"shortest_A": 2.66, "within_3.48_A": {"per_nm2": 52.0, "mean_A": 2.97}}}, "atoms_at_the_interface": {"Ti": {"Ti": {"atoms": 14, "mean_hirshfeld_moment_muB": -0.02}}, "upper W": {"W": {"atoms": 15, "mean_hirshfeld_moment_muB": 0.0}}}}, "the leads' deeper relaxed planes": {"lower W": {"W": {"atoms": 30, "mean_hirshfeld_moment_muB": 0.0}}, "upper W": {"W": {"atoms": 30, "mean_hirshfeld_moment_muB": 0.0}}}}, "notes": ["The Ti is buckled or distorted, with its atoms 0.5 Å from its crystal's sites on average, and up to 0.7 Å.", "In PBEsol and LDA: some or all of the moments that the run started with faded.", "The largest moment between the leads is 0.4 μB in r²SCAN, 0.0 μB in PBEsol and 0.0 μB in LDA.", "r²SCAN found moments of up to 0.4 μB in the stack and 1.8 μB in the lower half, counting the slab's far faces.", "PBEsol found moments of up to 0.9 μB in the lower half, counting the slab's far faces.", "RPBE found moments of up to 1.3 μB in the lower half, counting the slab's far faces."], "structure": {"about": "The relaxed slab. Its first 30 atoms and its next 30 are perfect crystal, which the lower and the upper lead continue.", "cell_A": [[7.764, 0.0, 0.0], [0.0, 13.6325, 0.0], [0.0, 0.0, 38.0]], "atoms_A": [["W", 5.176, 9.997, 8.747], ["W", 0.0, 10.906, 8.747], ["W", 2.588, 11.815, 8.747], ["W", 5.176, 12.724, 8.747], ["W", 0.0, 0.0, 8.747], ["W", 2.588, 0.909, 8.747], ["W", 5.176, 1.818, 8.747], ["W", 0.0, 2.726, 8.747], ["W", 2.588, 3.635, 8.747], ["W", 5.176, 4.544, 8.747], ["W", 0.0, 5.453, 8.747], ["W", 2.588, 6.362, 8.747], ["W", 5.176, 7.271, 8.747], ["W", 0.0, 8.179, 8.747], ["W", 2.588, 9.088, 8.747], ["W", 6.47, 9.088, 6.5], ["W", 1.294, 9.997, 6.5], ["W", 3.882, 10.906, 6.5], ["W", 6.47, 11.815, 6.5], ["W", 1.294, 12.724, 6.5], ["W", 3.882, 0.0, 6.5], ["W", 6.47, 0.909, 6.5], ["W", 1.294, 1.818, 6.5], ["W", 3.882, 2.726, 6.5], ["W", 6.47, 3.635, 6.5], ["W", 1.294, 4.544, 6.5], ["W", 3.882, 5.453, 6.5], ["W", 6.47, 6.362, 6.5], ["W", 1.294, 7.271, 6.5], ["W", 3.882, 8.179, 6.5], ["W", 6.285, 0.672, 29.075], ["W", 1.109, 1.581, 29.075], ["W", 3.697, 2.49, 29.075], ["W", 6.285, 3.399, 29.075], ["W", 1.109, 4.307, 29.075], ["W", 3.697, 5.216, 29.075], ["W", 6.285, 6.125, 29.075], ["W", 1.109, 7.034, 29.075], ["W", 3.697, 7.943, 29.075], ["W", 6.285, 8.852, 29.075], ["W", 1.109, 9.76, 29.075], ["W", 3.697, 10.669, 29.075], ["W", 6.285, 11.578, 29.075], ["W", 1.109, 12.487, 29.075], ["W", 3.697, 13.396, 29.075], ["W", 4.991, 1.581, 31.322], ["W", 7.579, 2.49, 31.322], ["W", 2.403, 3.399, 31.322], ["W", 4.991, 4.307, 31.322], ["W", 7.579, 5.216, 31.322], ["W", 2.403, 6.125, 31.322], ["W", 4.991, 7.034, 31.322], ["W", 7.579, 7.943, 31.322], ["W", 2.403, 8.852, 31.322], ["W", 4.991, 9.76, 31.322], ["W", 7.579, 10.669, 31.322], ["W", 2.403, 11.578, 31.322], ["W", 4.991, 12.487, 31.322], ["W", 7.579, 13.396, 31.322], ["W", 2.403, 0.672, 31.322], ["W", 1.283, 12.72, 15.476], ["W", 3.882, 0.0, 15.486], ["W", 6.479, 0.909, 15.472], ["W", 1.315, 1.823, 15.466], ["W", 3.906, 2.739, 15.475], ["W", 6.508, 3.64, 15.453], ["W", 1.322, 4.535, 15.404], ["W", 3.882, 5.453, 15.457], ["W", 6.463, 6.36, 15.471], ["W", 1.288, 7.254, 15.501], ["W", 3.833, 8.186, 15.416], ["W", 6.415, 9.069, 15.474], ["W", 1.256, 9.977, 15.481], ["W", 3.852, 10.897, 15.486], ["W", 6.446, 11.806, 15.474], ["W", 2.579, 11.811, 13.244], ["W", 5.168, 12.721, 13.246], ["W", -0.003, -0.004, 13.241], ["W", 2.59, 0.906, 13.24], ["W", 5.178, 1.817, 13.241], ["W", 0.002, 2.721, 13.228], ["W", 2.595, 3.632, 13.224], ["W", 5.179, 4.543, 13.224], ["W", 0.0, 5.459, 13.224], ["W", 2.584, 6.363, 13.207], ["W", 5.174, 7.264, 13.222], ["W", 7.754, 8.177, 13.235], ["W", 2.574, 9.085, 13.235], ["W", 5.165, 9.997, 13.237], ["W", 7.752, 10.9, 13.246], ["W", 3.877, 10.906, 11.0], ["W", 6.465, 11.815, 11.0], ["W", 1.29, 12.722, 11.002], ["W", 3.881, -0.003, 11.001], ["W", 6.469, 0.904, 10.998], ["W", 1.296, 1.813, 10.997], ["W", 3.885, 2.722, 10.992], ["W", 6.471, 3.632, 10.995], ["W", 1.292, 4.539, 10.989], ["W", 3.88, 5.451, 10.991], ["W", 6.469, 6.362, 10.99], ["W", 1.293, 7.273, 10.994], ["W", 3.881, 8.183, 10.991], ["W", 6.467, 9.09, 10.998], ["W", 1.287, 9.999, 10.995], ["Ti", 5.174, 12.667, 17.75], ["Ti", 2.544, 11.791, 17.713], ["Ti", 7.716, 10.88, 17.709], ["Ti", 5.069, 9.842, 17.768], ["Ti", 2.362, 8.887, 17.733], ["Ti", 7.345, 8.114, 17.807], ["Ti", 4.552, 7.011, 17.693], ["Ti", 0.47, 5.631, 17.704], ["Ti", 5.497, 4.598, 17.719], ["Ti", 2.744, 3.906, 17.713], ["Ti", 0.108, 2.824, 17.718], ["Ti", 5.243, 1.847, 17.721], ["Ti", 2.602, 0.995, 17.73], ["Ti", 0.014, 0.027, 17.723], ["Ti", 6.267, 0.58, 20.092], ["Ti", 3.626, 13.36, 20.101], ["Ti", 0.997, 12.383, 20.104], ["Ti", 6.125, 11.301, 20.109], ["Ti", 3.372, 10.608, 20.103], ["Ti", 0.635, 9.576, 20.118], ["Ti", 4.317, 8.195, 20.129], ["Ti", 1.523, 7.092, 20.015], ["Ti", 6.507, 6.32, 20.089], ["Ti", 3.8, 5.365, 20.054], ["Ti", 1.153, 4.327, 20.113], ["Ti", 6.325, 3.416, 20.109], ["Ti", 3.695, 2.539, 20.072], ["Ti", 1.091, 1.547, 20.099], ["W", 2.361, 11.566, 22.369], ["W", 4.962, 12.467, 22.347], ["W", 7.554, 13.383, 22.356], ["W", 2.39, 0.665, 22.35], ["W", 4.986, 1.574, 22.336], ["W", 7.585, 2.486, 22.347], ["W", 2.422, 3.4, 22.348], ["W", 5.017, 4.309, 22.336], ["W", 7.612, 5.229, 22.341], ["W", 2.454, 6.137, 22.347], ["W", 5.036, 7.02, 22.406], ["W", 7.581, 7.952, 22.321], ["W", 2.406, 8.846, 22.351], ["W", 4.987, 9.754, 22.365], ["W", 7.547, 10.671, 22.418], ["W", 1.103, 12.486, 24.594], ["W", 3.692, 13.39, 24.581], ["W", 6.279, 0.668, 24.582], ["W", 1.108, 1.578, 24.581], ["W", 3.701, 2.486, 24.576], ["W", 6.29, 3.396, 24.578], ["W", 1.117, 4.307, 24.576], ["W", 3.704, 5.21, 24.585], ["W", 6.295, 6.122, 24.588], ["W", 1.115, 7.03, 24.587], ["W", 3.696, 7.943, 24.6], ["W", 6.285, 8.844, 24.615], ["W", 1.105, 9.748, 24.598], ["W", 3.69, 10.664, 24.598], ["W", 6.274, 11.575, 24.598], ["W", 7.574, 13.396, 26.825], ["W", 2.401, 0.673, 26.824], ["W", 4.99, 1.58, 26.821], ["W", 7.58, 2.488, 26.82], ["W", 2.406, 3.395, 26.822], ["W", 4.994, 4.304, 26.822], ["W", 7.583, 5.21, 26.827], ["W", 2.403, 6.12, 26.824], ["W", 4.989, 7.027, 26.831], ["W", 7.577, 7.937, 26.828], ["W", 2.401, 8.847, 26.833], ["W", 4.991, 9.759, 26.831], ["W", 7.578, 10.67, 26.833], ["W", 2.399, 11.577, 26.827], ["W", 4.985, 12.488, 26.83]]}, "run_times": ["r²SCAN relaxation of a bulk crystal, in our DFT code, 2 runs (1 to 2 atoms): 5 s each on 8 vCPUs (AMD EPYC).", "r²SCAN relaxation of the bulk crystals on their common plane lattice, in our DFT code (1 atoms): 67 s on 16 vCPUs (Intel Xeon 6975P-C).", "search for the stack's forms with the learned potentials PET-MAD-XS and PET-MAD, 2 runs (178 atoms): 1,183 to 1,185 s each on 16 vCPUs (AMD EPYC).", "r²SCAN relaxation of the stack, in our DFT code, 3 runs (178 atoms): 32 to 40 s each on one H100.", "r²SCAN single point, in our DFT code, 2 runs (103 to 178 atoms): 233 to 290 s each on one H100.", "r²SCAN relaxation of one of the parted halves, in our DFT code, 2 runs (75 to 103 atoms): 147 to 3,445 s each on 16 vCPUs (Intel Xeon, Intel Xeon 6975P-C).", "r²SCAN single point, in our DFT code, in which at least one calculation stopped for want of memory: 910 s on 16 vCPUs (Intel Xeon).", "r²SCAN single point, in our DFT code (103 atoms): 6,392 s on 32 vCPUs (AMD EPYC).", "r²SCAN relaxation of one of the parted halves, in our DFT code (103 atoms): 60 s on one H100.", "PBEsol relaxation of a bulk crystal, in our DFT code (1 atoms): 4 s on 8 vCPUs (AMD EPYC).", "PBEsol single point, in our DFT code (103 atoms): 628 s on 32 vCPUs (Intel Xeon).", "RPBE relaxation of a bulk crystal, in our DFT code (1 atoms): 5 s on 8 vCPUs (AMD EPYC).", "RPBE single point, in our DFT code, 2 runs (75 to 103 atoms): 552 to 855 s each on 32 vCPUs (Intel Xeon).", "r²SCAN single point, in our DFT code (75 atoms): 2,183 s on 16 vCPUs (Intel Xeon 6975P-C).", "PBEsol single point, in our DFT code (75 atoms): 1,151 s on 16 vCPUs (Intel Xeon).", "RPBE single point, in our DFT code, in which at least one calculation stopped for want of memory: 545 s on 16 vCPUs (AMD EPYC).", "PBEsol single point, in our DFT code (178 atoms): 33 s on one H100.", "RPBE single point, in our DFT code (178 atoms): 39 s on one H100.", "r²SCAN transmission in our DFT code, 2 runs (328 atoms): 224 to 521 s each on one H100.", "PBEsol transmission in our DFT code (328 atoms): 397 s on one H100.", "LDA transmission in our DFT code (328 atoms): 411 s on one H100."]}